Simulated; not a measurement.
{"formula": "DyNiSb", "space_group": "F-43m", "property": "relaxed structure and ground state", "method": {"name": "r²SCAN0", "program": "our DFT code", "in_general": "The crystal is relaxed with density functional theory in our DFT code, a plane-wave PAW code, using r²SCAN0, a hybrid of r²SCAN with a quarter of exact exchange, with spin. DFT starts from a learned potential's guess (PET-MAD or PET-OMat) where that lies near the starting structure, and from the starting structure too where the guess goes far. A few collinear magnetic orders are tried wherever a moment survives, and the relaxation keeps the starting symmetry unless such an order lowers it. All this is at 0 K, for perfectly ordered crystals, without zero-point energy, spin–orbit coupling, a Hubbard U or long-range dispersion forces. Here r²SCAN relaxes each crystal first and searches its magnetic orders. r²SCAN0 then relaxes it again on a coarser k-mesh, and its energy is corrected to the usual mesh by the change that r²SCAN shows between the two. In HSE06, where we tested it, that leaves an error of about 2 meV per atom in an insulator, and up to 20 in a metal. Where both functionals give a crystal no moments and a gap of over 0.15 eV, and r²SCAN shows that the coarser mesh displaces its structure, that is corrected in the same way.", "caveats": ["Elemental Ni's magnetic order and energy are in doubt, since its d orbitals have several states. In our tests in HSE06, a ferromagnet of lower symmetry lay 0.05 eV per atom below the cubic one that was compared.", "Holding 4f in the core can leave false steps in formation energy against La and Lu, which keep it in the valence. We haven't measured them in r²SCAN0. A frozen 4f shell overstates the lanthanides' contraction. In our r²SCAN tests against measured cells, insulators' volumes were typically 2% too large with Pr or Nd and 1 to 2% too small with Dy to Tm, against 0.5% too large with Y, La or Lu.", "Our PAW files hold the 4f electrons of Dy in the core, as those of a trivalent ion, so its 4f moments and levels are left out unless a method treats that shell by name."]}, "notes": ["Dy is calculated as trivalent, with its 4f electrons held in the core, so their moment and levels are left out. Its PAW file is pslibrary's, regenerated by Quantum ESPRESSO 7.5's atomic code with an added f projector that was set by agreement with VASP.", "Holding 4f in the core can leave false steps in formation energy against La and Lu, which keep it in the valence. We haven't measured them in r²SCAN0. A frozen 4f shell overstates the lanthanides' contraction. In our r²SCAN tests against measured cells, insulators' volumes were typically 2% too large with Pr or Nd and 1 to 2% too small with Dy to Tm, against 0.5% too large with Y, La or Lu.", "Elemental Ni's magnetic order and energy are in doubt, since its d orbitals have several states. In our tests in HSE06, a ferromagnet of lower symmetry lay 0.05 eV per atom below the cubic one that was compared."], "structure": {"cell": {"a": 6.282}, "sites": [["Dy", "4a", 0, 0, 0], ["Ni", "4c", 0.25, 0.25, 0.25], ["Sb", "4b", 0.5, 0.5, 0.5]], "relaxed_in": "r²SCAN0", "starting_structure": "a measured one from the Crystallography Open Database", "before_relaxation": {"space_group": "F-43m", "cell": {"a": 6.308}, "sites": [["Dy", "4a", 0, 0, 0], ["Ni", "4c", 0.25, 0.25, 0.25], ["Sb", "4b", 0.5, 0.5, 0.5]]}}, "values": {"volume_Å3_per_atom": 20.66, "density_g_per_cm3": 9.19, "formation_energy_eV_per_atom": -1.112, "band_gap_eV": 1.12, "least_direct_gap_eV": 2.2, "magnetic_order_without_4f_moments": "none"}, "measured": ["Measured at an unlisted temperature: a = 6.308 Å (Proc. Rare Earth Res. Conf., 11th 2, 642, 1974; COD 1524279). The relaxed volume is 1.2% smaller."], "notes_on_the_results": {"notes": ["Relaxed DyNiSb: space group F-43m, 3 atoms in the primitive cell, 20.66 Å³ per atom, 9.19 g/cm³", "Neighbours: Dy has 4 Ni at 2.72 Å and 6 Sb at 3.14 Å. Ni has 4 Sb at 2.72 Å and 4 Dy at 2.72 Å. Sb has 4 Ni at 2.72 Å and 6 Dy at 3.14 Å.", "Formation energy: −1.112 eV per atom, from hcp Dy (space group P6_3/mmc, with weak ferromagnetic 5d moments in r²SCAN0), fcc Ni (space group Fm-3m, antiferromagnetic in the lowest state that our search found in r²SCAN0, unlike the real metal) and rhombohedral Sb (space group R-3m).", "Magnetism: no moments. Dy's 4f moment is left out, since its 4f electrons are held in the core. No lower state with moments came from a search in r²SCAN, or from a start with high spins in r²SCAN0.", "r²SCAN had relaxed the crystal to 20.93 Å³ per atom.", "Band gap (r²SCAN0): 1.12 eV, indirect, from Γ to X. The least direct gap is 2.20 eV, at a point near k = (0.17, 0.06, 0). On this structure r²SCAN's gap is 0.42 eV, and its least direct gap is 1.35 eV. Here k is in the reciprocal axes of the conventional cell."]}, "run_times": {"this_calculation": ["Our DFT code, r²SCAN single point, 5 runs (3 atoms): from 4 s (5×5×5 k-mesh, spin-polarised) to 7 s (864 k-points) on 4 vCPUs, summing to 24 s.", "Our DFT code, r²SCAN relaxation (3 atoms, 7×7×7 k-mesh, 4 steps): 4 s on 4 vCPUs (AMD EPYC).", "Our DFT code, r²SCAN0 single point, 4 runs (3 atoms): from 7 s (6×6×6 k-mesh) to 23 s (5×5×5 k-mesh, spin-polarised) on 16 vCPUs (AMD EPYC), summing to 59 s.", "Our DFT code, r²SCAN0 relaxation (3 atoms, 5×5×5 k-mesh, 4 steps): 36 s on 16 vCPUs (Intel Xeon).", "Our DFT code, r²SCAN single point with band energies, 3 runs (3 atoms, 7×7×7 k-mesh): from 4 s (bands at 15 k-points) to 8 s (bands at 72 k-points) on 4 vCPUs (Intel Xeon), summing to 18 s.", "Our DFT code, r²SCAN0 single point with band energies (3 atoms, 6×6×6 k-mesh, bands at 1 k-point): 9 s on 16 vCPUs (AMD EPYC).", "Together these used 31 vCPU-minutes."]}}